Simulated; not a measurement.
{"formula": "Zn4MnSe5", "space_group": "I-4", "property": "orbital make-up of the electronic states", "method": {"name": "r²SCAN+rVV10, with Löwdin's projections of the states", "program": "our DFT code", "known_error": "In our tests on 61 crystals, our DFT code and VASP agreed within 0.05 eV on a centre and 1 point on a share nine times in ten, but another choice of orbitals often changes a share by 10 to 60% of itself, and typically moves a centre by 0.1 eV, or by 0.3 for an early metal's d and 0.7 for a metal's p."}, "notes": ["Our DFT code projects the states on free atoms' orbitals, made orthogonal by Löwdin's method, and our own script averages over energy, so counts and shares are approximate.", "A shell's centre is the mean energy of the middle 80% of its filled states, over all its element's atoms, and its marks are the means around their 10% and 90% points. Its count includes its share of the bonds, so a formally empty shell has one too.", "In our tests against measurement (in arXiv:1505.05245 and arXiv:2007.11150), r²SCAN put the d states of Zn and Cd 1.6 to 3.2 eV too high.", "Energies are from the valence-band top, and states are counted down to −12 eV, or −17 for Zn 3d and Se 4p. A shell may have gaps between its marks, so its centre is a mean and needn't be a level. Weight in a distant band can pull a mark far out, and the centre too.", "The shares of the highest filled and the lowest empty state are means over any states that are degenerate with them. Those within 0.3 eV can differ, since a flatter band nearby can outweigh that state.", "These states are calculated without spin–orbit coupling, which would split Se 4p.", "The remaining notes are on the crystal's structure and ground state.", "Without a U, the gap in r²SCAN+rVV10 of a compound with moments on an open d shell can be several times too narrow.", "r²SCAN+rVV10 can choose the wrong magnetic order, or give one to a crystal that really has none."], "caution": "Some of these results are doubtful; see the notes after them.", "values": {"filled_shells": {"Zn 3d": {"electrons_per_atom": 10.0, "centre_eV": -6.49, "lower_mark_eV": -6.7, "upper_mark_eV": -6.0}, "Mn 3d": {"electrons_per_atom": 5.3, "centre_eV": -2.56, "lower_mark_eV": -3.7, "upper_mark_eV": -0.7}, "Se 4p": {"electrons_per_atom": 5.2, "centre_eV": -2.6, "lower_mark_eV": -5.4, "upper_mark_eV": -0.8}}, "shares_within_0.3_eV_of_the_valence_band_top_percent": {"Se 4p": 76, "Mn 3d": 16, "Zn 3d": 4, "the rest": 4}, "shares_within_0.3_eV_of_the_conduction_band_bottom_percent": {"Mn 3d": 7, "Se 4p": 6, "the rest": 87}, "shares_of_the_highest_filled_state_percent": {"Se 4p": 77, "Mn 3d": 15, "Zn 3d": 5, "the rest": 3}, "shares_of_the_lowest_empty_state_percent": {"Se 4p": 1, "the rest": 98}}, "structure": {"cell": {"a": 8.979, "c": 5.685}, "sites": [["Zn", "8g", 0.0998, 0.3022, 0.5007], ["Mn", "2a", 0, 0, 0], ["Se", "2c", 0, 0.5, 0.25], ["Se", "8g", 0.1027, 0.7962, 0.7425]], "relaxed_in": "r²SCAN+rVV10", "starting_structure": "a guess, made by putting other elements into a structure that a learned potential had relaxed, and scaling its cell"}, "ground_state": {"method": "r²SCAN+rVV10", "program": "our DFT code", "energy_above_hull_meV_per_atom": 14, "magnetic_order": "antiferromagnetic"}, "notes_on_the_results": {"notes": ["The rest of the states lies in shells that aren't named, such as most elements' outer s, or in no orbital, as between the atoms. At the conduction-band bottom it is so large that the named shells are a poor description. Most metals' empty p shells aren't projected on, so their neighbours' counts and shares take in part of that weight."]}, "run_times": {"this_property": ["Our DFT code, r²SCAN+rVV10 single point with density of states (20 atoms, 45 k-points, 490-point k-mesh for the density of states, spin-polarised): 2.0 min on 16 vCPUs (AMD EPYC)."]}}